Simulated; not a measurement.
{"defect": "a regular Hf atom, as a place where a carrier may trap itself", "place": "2.4 Å into the amorphous HfO₂ from interface 1, amorphous In₃GaZn₂O₈ under amorphous HfO₂", "stack": "amorphous HfO₂ on amorphous In₃GaZn₂O₈", "series": ["regular sites of one stack as traps, in a stack of amorphous HfO₂ on amorphous In₃GaZn₂O₈"], "model": "The clean cell has 260 atoms and is 11.0 × 11.0 Å in the plane. It repeats 14 Å of amorphous In₃GaZn₂O₈ and 12 Å of amorphous HfO₂, with no vacuum. The periodic stack has 14 Å of amorphous In₃GaZn₂O₈ and 12 Å of amorphous HfO₂, with two abrupt interfaces and no hydrogen. Both glasses were melted and quenched together, with walls to keep their cations from mixing, on the learned potential NEP89, and then annealed on the learned potential PET-MAD, while a restraint kept the layers from polarising along the normal. This one was chosen from 8 that r²SCAN relaxed, by their energies, gaps, built-in fields and odd coordinations. It was quenched as InGaZnO₄, and In then replaced half of the Ga, evenly in depth and on the sites with more neighbours. r²SCAN aged it by keeping whichever of 812 local disturbances lowered it, and relaxed its atoms and its period at a fixed area. The glass rearranged on that replacement, with atoms moving by up to 2.3 Å, so a site may have other neighbours than in the InGaZnO₄ stack. The disorder of so small a cell leaves a built-in field of about 0.4 V/nm in the amorphous In₃GaZn₂O₈, in r²SCAN. It is one model of many possible local structures.", "method": "Plane-wave PAW DFT in our DFT code, with waves that fade out about a cutoff of 510 eV and end at 561, the one k-point (¼, ¼, ¼) and 0.01 eV of Gaussian smearing. The meta-GGA r²SCAN and the screened hybrid HSE06 each relaxed all the atoms, at a fixed lattice. The learned potential PET-MAD, which knows no charge, relaxed 32 starts near this site and proposed 3 forms. Rough neutral single points, and then the relaxed states' orbitals, suggested which charges could be stable with the Fermi level between about -0.4 and 3.9 eV on HSE06's scale below. No charge past ±4 was tried, nor past ±2 in a cell that differs from the clean one only by an O atom or an added H. r²SCAN relaxed the likeliest forms, and some that were built by rule, with the charge +2, +1, 0 or −1. In each charge that it held, it also relaxed any new form among the lowest two that another learned potential found from those forms and 32 or more distortions. That search had two rounds, whose starts and forms are counted together, repeats included. The second had more and other distortions, and handed up to twice as many forms to r²SCAN. HSE06 relaxed the lowest of them and further starts, with the charge +2, +1, 0 or −1. Each charge's lowest state was then solved again, in every functional, with a free spin and a search for lower electronic states. A charge counts only if it stays at the defect. Its periodic images are removed by this study's own solution of Komsa and Pasquarello's model, with a Gaussian charge and a fitted dipole between layers of calculated permittivity, lined up at the far atoms. As a check, HSE06 relaxed each state again in a cell of twice the area, without that search. A layer's band edges are calculated apart, in the same functional on a k-mesh, and lined up by the potential at its inner atoms. They are the bulk material's, and lack a thin layer's confinement, though a monolayer's are those of the lone sheet. A crystal's have r²SCAN's shift from spin–orbit coupling, which nothing else has, and a glass's lie in the tails of its bands. No energy has vibrations or temperature.", "known_errors": "Against 10 measured levels of dangling bonds at Si and SiC under SiO₂, HSE06 was 0.58 eV off on average (28% of the gap). That failed our check, as it did no better between like cases than predicting no change. On Si its +1/0 levels were on average 0.31 eV too low (28%), and its 0/−1 levels 0.13 eV too high (12%). On SiC those of a C adatom over a second-layer C, which may not be the measured centre, were 2.01 eV too high (62%). Against 46 measured levels of main-group defects in bulk crystals, placed in the middle of such stacks' channels, HSE06 gave a value for 43, and was 0.13 eV off on average (7% of the gap). That missed our marks, but beat predicting no change between like cases. Against 24 measured levels of transition metals placed likewise, HSE06 was 0.18 eV off on average (13% of the gap). That passed our check. Against 9 measured levels in insulators, which are less surely assigned, HSE06 gave a value for 7, and was 0.54 eV off on average (8% of the insulator's calculated gap), mostly too low. That missed our marks, but beat predicting no change between like cases. Against 36 measured valence offsets at insulators, HSE06 was 0.73 eV off on average (36% of their size), mostly too low. That missed our marks, but beat predicting no change between like cases. HSE06's isotropic hyperfine couplings were a median of 22% from 9 measured ones. That missed our marks, but beat predicting no change between like cases. A 4×4 k-mesh moved r²SCAN's formation energies of seven defects by up to 0.03 eV (about 1%) in a stack on Si that is 12 Å wide, and a Si vacancy's by 0.18 eV (about 5%) in one of 11 Å. The search for forms had one round unless the method says two, and it can miss a lower one, above all in a glass. After one round, a harder search put some charge over 0.1 eV lower in r²SCAN in 18 of 70 random defects, by 0.55 eV on average (19% of those formation energies) and up to 1.3. After two, a third round did so in 8 of 50 others, by 0.47 eV on average (23% of those formation energies) and up to 1.0. A state with fewer than two unpaired electrons had our DFT code's light search for lower electronic states, and its standard one lowered none of 180 such states. In 139 defects, VASP's r²SCAN levels on the same structures differed by 0.02 eV on average (0.8% of the first layer's HSE06 gap).", "notes": ["In HSE06 these atoms have left their sites in the clean stack, by up to 1.6 Å: in charge +2, O193. The energies and levels of such a charge include that rearrangement.", "In HSE06's charge +2 the stack's own anions have bonded to each other (O190–O193), which takes two holes. A level that makes such a bond may be the stack's own, and the search reaches it beside only some defects.", "A cell of twice the area moves HSE06's energy of charge +2 by +0.23 eV, so the values aren't converged to better than that.", "The clean stack has this site as it stands, so the formation energies are only those of charging or reshaping it.", "The defect may have further levels in its own layer's wider gap, since a charge whose orbital lies in the bands of amorphous In₃GaZn₂O₈ can't be kept on it here.", "A level within about 1 eV of an edge of amorphous HfO₂ may be that of a carrier which the glass traps by itself, beside the defect."], "conventions": "Edges, levels and orbitals count from each functional's own valence edge of amorphous In₃GaZn₂O₈, where that layer comes nearest to the defect. A formation energy has the Fermi level there. Atoms keep their numbers in the clean stack. The near atoms' places count from the defect's centre, with z across the layers. Each is at its periodic image nearest that, so a bond may cross the cell's edge. An IAO charge is an atom's charge in our DFT code's intrinsic atomic orbitals. A distortion includes any shift of whole layers against each other, which so small a cell can exaggerate.", "the_site_in_the_clean_stack_in_HSE06": {"atoms": [{"atom": "Hf171", "bonds_angstrom": ["O 1.973", "O 2.029", "O 2.041", "O 2.253", "O 2.282", "O 2.413"], "iao_charge": 1.59}]}, "band_edges_eV": {"HSE06": {"amorphous In₃GaZn₂O₈": {"valence": 0.0, "conduction": 2.26}, "amorphous HfO₂": {"valence": -0.44, "conduction": 5.12}}, "HISS": {"amorphous In₃GaZn₂O₈": {"valence": 0.0, "conduction": 3.19}, "amorphous HfO₂": {"valence": -0.48, "conduction": 5.87}}, "TASK": {"amorphous In₃GaZn₂O₈": {"valence": 0.0, "conduction": 2.07}, "amorphous HfO₂": {"valence": -0.61, "conduction": 4.7}}, "r²SCAN": {"amorphous In₃GaZn₂O₈": {"valence": 0.0, "conduction": 1.18}, "amorphous HfO₂": {"valence": -0.53, "conduction": 3.91}}}, "lowest held charges as the Fermi level rises through the gap of amorphous In₃GaZn₂O₈": {"HSE06": ["+2", "0"], "HISS": ["+2", "0"], "TASK": ["0"], "r²SCAN": ["0"]}, "charge_transition_levels": [{"charges": "+2/0", "eV": {"HSE06": 0.46, "HISS": 0.91, "TASK": -0.6, "r²SCAN": -0.47}, "against amorphous In₃GaZn₂O₈": {"in the gap": ["HSE06", "HISS"], "under the valence edge": ["TASK", "r²SCAN"]}, "in_HSE06": {"both_charges_can_be_the_lowest": true, "mass_weighted_distortion_angstrom_root_u": 15.0, "note": "The two charges differ in their bonds, so the distortion and any relaxation energy include that rebonding, which may have a barrier.", "from the edges of amorphous In₃GaZn₂O₈, eV": {"over_valence": 0.46, "under_conduction": 1.8}, "from the edges of amorphous HfO₂, eV": {"over_valence": 0.9, "under_conduction": 4.65}, "eV in a cell of twice the area": 0.35}}], "charge_states": [{"charge": "+2", "formation_energy_eV": {"HSE06": -0.93, "HISS": -1.83, "r²SCAN": 0.95}, "in_HSE06": {"net_spin_moment_mu_B": 0, "atoms": [{"atom": "Hf171", "bonds_angstrom": {"O109": 1.944, "O136": 1.967, "O214": 2.023, "O190": 2.301, "O182": 2.326, "O129": 2.373}, "iao_charge": 1.56, "iao_charge_in_the_clean_stack": 1.59}, {"atom": "In5", "bonds_angstrom": {"O250": 2.031, "O105": 2.066, "O249": 2.076, "O191": 2.388, "O260": 2.444, "O218": 2.477}, "iao_charge": 1.19, "iao_charge_in_the_clean_stack": 1.2}, {"atom": "O195", "bonds_angstrom": {"In2": 2.152, "In15": 2.164, "Hf143": 2.202, "Hf144": 2.366}, "bond_angles_degrees": [85.3, 93.0, 95.3, 102.9, 115.8, 141.2], "iao_charge": -0.84, "iao_charge_in_the_clean_stack": -0.85}, {"atom": "In9", "bonds_angstrom": {"O132": 2.055, "O65": 2.129, "O260": 2.138, "O83": 2.203, "O121": 2.368, "O250": 2.394}, "iao_charge": 1.17, "iao_charge_in_the_clean_stack": 1.18}, {"atom": "O218", "bonds_angstrom": {"Ga20": 2.064, "In15": 2.077, "Zn42": 2.143, "In5": 2.477}, "bond_angles_degrees": [78.6, 94.5, 94.7, 98.7, 157.9, 158.6], "iao_charge": -0.92, "iao_charge_in_the_clean_stack": -0.91}, {"atom": "Zn51", "bonds_angstrom": {"O257": 1.805, "O114": 1.856, "O95": 1.935}, "bond_angles_degrees": [92.5, 123.3, 136.8], "iao_charge": 1.51, "iao_charge_in_the_clean_stack": 1.53}, {"atom": "O113", "bonds_angstrom": {"Hf144": 2.002, "Zn57": 2.034, "Hf178": 2.057}, "bond_angles_degrees": [110.1, 119.2, 121.8], "iao_charge": -0.89, "iao_charge_in_the_clean_stack": -0.95}, {"atom": "Zn57", "bonds_angstrom": {"O85": 1.883, "O117": 1.975, "O113": 2.034, "O73": 2.069}, "bond_angles_degrees": [81.0, 95.3, 101.9, 113.5, 126.2, 137.8], "iao_charge": 1.52, "iao_charge_in_the_clean_stack": 1.52}], "new_bonds_angstrom": {"In5–O260": 2.44, "Zn57–O113": 2.03, "Hf144–O195": 2.37, "Hf168–O193": 2.23, "O190–O193": 1.46}, "broken_bonds_angstrom": {"In5–O195": 3.32, "In9–O218": 2.79, "Zn51–O113": 3.2, "Zn57–O193": 2.67, "Hf144–O193": 3.42, "Hf178–O193": 3.69}, "largest_move_of_a_host_atom_angstrom": {"within 5 Å": 1.59, "beyond": 0.96}, "included_correction_for_periodic_images_eV": 0.09, "near_atoms_angstrom": {"Hf171": [0.13, 0.11, -0.09], "O214": [-0.09, 0.95, 1.74], "O109": [-0.85, 1.27, -1.31], "O190": [-1.48, -1.32, 0.72], "O136": [1.84, 1.02, -0.46], "O129": [1.18, -1.89, 0.64], "O182": [0.89, -0.93, -2.02], "Zn55": [2.02, 0.66, -2.43], "O255": [-2.97, 0.93, 1.01], "Hf143": [1.69, -2.74, -1.29], "Hf179": [-0.51, -3.23, 1.26], "O64": [3.08, 0.16, 1.87], "Hf177": [-1.9, 1.81, 2.52], "O140": [0.14, -2.09, 3.04], "O89": [1.07, 3.64, -0.46], "Zn60": [-2.58, 1.99, -2.05], "Hf168": [-3.44, -0.98, 1.67], "In15": [-0.03, -1.39, -3.91], "O195": [0.84, -3.26, -3.25], "Hf144": [-1.22, -4.05, -2.39], "O73": [-4.85, -1.79, 0.33], "Zn57": [-4.35, -3.08, -1.21], "O250": [2.15, -0.56, -5.15], "O113": [-2.98, -4.54, -1.56], "O85": [-4.76, -2.05, -2.73], "Hf178": [-3.13, 4.98, -0.14], "O218": [-0.06, -1.85, -5.93], "O132": [0.94, 1.79, -5.96], "O191": [3.82, -2.91, -4.25], "Ga20": [-1.85, -0.96, -6.43], "In2": [0.69, -4.9, -4.63], "O117": [5.4, -4.25, -0.22], "In5": [2.36, -2.36, -6.05], "In9": [1.28, 0.22, -7.24], "O114": [-3.87, 3.95, -4.94], "O249": [1.33, -4.11, -6.49], "O83": [-0.84, 0.0, -7.8], "O257": [5.07, -5.37, -2.82], "O121": [3.6, 0.68, -7.11], "Zn51": [-4.65, 5.39, -4.07], "Zn42": [0.03, -3.05, -7.7], "O95": [-4.43, -4.45, -5.61], "O260": [1.6, -1.63, -8.26], "O105": [3.94, -3.33, -6.96], "O65": [1.36, 1.63, -8.83]}}, "change of HSE06's formation energy in a cell of twice the area, eV": 0.23, "higher_forms_without_the_electronic_search": {"r²SCAN": [{"eV_higher": 0.46, "net_spin_moment_mu_B": 0, "new_bonds_angstrom": {"In5–O260": 2.27, "O109–O182": 1.5}, "broken_bonds_angstrom": {"In5–O191": 2.73, "In5–O195": 3.39, "Zn60–O109": 2.93, "O109–Hf147": 3.19, "Hf143–O182": 3.02}}]}}, {"charge": "0", "formation_energy_eV": {"HSE06": 0.0, "HISS": 0.0, "r²SCAN": 0.0}, "in_HSE06": {"net_spin_moment_mu_B": 0, "atoms": [{"atom": "Hf171", "bonds_angstrom": {"O109": 1.972, "O214": 2.03, "O136": 2.04, "O190": 2.253, "O129": 2.284, "O182": 2.412}, "iao_charge": 1.59, "iao_charge_in_the_clean_stack": 1.59}], "largest_move_of_a_host_atom_angstrom": {"within 5 Å": 0.0, "beyond": 0.0}, "included_correction_for_periodic_images_eV": 0.0, "near_atoms_angstrom": {"Hf171": [0.0, 0.0, 0.0], "O109": [-0.88, 1.21, -1.28], "O214": [-0.08, 0.94, 1.8], "O136": [1.75, 0.98, -0.39], "O190": [-1.58, -1.45, 0.7], "O129": [1.11, -1.91, 0.58], "O182": [0.86, -0.98, -2.03], "Zn55": [2.0, 0.62, -2.35], "O255": [-2.9, 0.95, 0.99], "Hf143": [1.76, -2.74, -1.34], "Hf179": [-0.73, -3.32, 0.96], "O64": [3.12, 0.16, 1.85], "Hf177": [-1.89, 1.84, 2.55], "O140": [0.14, -2.01, 3.08], "Zn60": [-2.58, 1.99, -1.98], "O89": [1.09, 3.64, -0.45], "Hf168": [-3.33, -0.92, 1.67]}}, "change of HSE06's formation energy in a cell of twice the area, eV": 0.0}], "charges_tried_and_not_held": {"HSE06": {"+1": "an electron lay in the stack's own empty states, wholly or in part", "−1": "an electron lay in the stack's own empty states, wholly or in part"}, "r²SCAN": {"+1": "the charge or a change of bonds went elsewhere in the stack", "−1": "an electron lay in the stack's own empty states, wholly or in part"}}, "agreement_of_the_functionals": {"formation_energies_of_one_sign": "0 of 1"}, "run_times": ["r²SCAN relaxation in our DFT code, 7 runs (260 atoms): 135 to 1,731 s each on 16 vCPUs (AMD EPYC, Intel Xeon, Intel Xeon 6975P-C).", "search of the defect's forms with the learned potential PET-MAD, 2 runs (260 atoms): 120 to 181 s each on 16 vCPUs (Intel Xeon).", "r²SCAN single point with a search for lower states in our DFT code, 2 runs (260 atoms): 209 to 264 s each on 32 vCPUs (AMD EPYC).", "r²SCAN rough single points on the proposed forms in our DFT code, 2 runs (260 atoms): 47 to 103 s each on 16 vCPUs (AMD EPYC).", "relaxations with a learned potential, and not DFT, 3 runs (260 atoms): 6 to 11 s each on one shared H100.", "r²SCAN relaxation in our DFT code, 2 runs (260 atoms): 17 to 20 s each on one H100.", "r²SCAN single point with a search for lower states in our DFT code (260 atoms): 24 s on one H100.", "HSE06 relaxation in our DFT code (260 atoms): 35 s on one H200.", "HSE06 single point with a search for lower states in our DFT code (260 atoms): 1,199 s on 32 vCPUs (AMD EPYC).", "HSE06 relaxation in our DFT code, 7 runs (260 to 520 atoms): 20 to 73 s each on one H100.", "HSE06 single point with a search for lower states in our DFT code, 2 runs (260 atoms): 63 to 65 s each on one H100.", "HISS single point with a search for lower states in our DFT code, 2 runs (260 atoms): 84 to 87 s each on one H100.", "HISS single point with a search for lower states in our DFT code (260 atoms): 1,479 s on 32 vCPUs (AMD EPYC).", "TASK single point with a search for lower states in our DFT code, 2 runs (260 atoms): 19 s each on one H100.", "TASK single point with a search for lower states in our DFT code (260 atoms): 177 s on 32 vCPUs (AMD EPYC)."]}